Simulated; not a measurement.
{"formula": "C9H14N3O10S3Tb", "space_group": "P-1", "property": "relaxed structure and formation energy", "method": {"name": "r²SCAN+rVV10", "program": "our DFT code", "known_error": "On molecular and organic crystals with hydrogen in our tests, none with a Hubbard U, it put 14 formation energies 0.1 eV per atom below their measured enthalpies, and made volumes 5% too small, on average. Its competing phases and elements may have used any of our builds. Put on one zero, their energies agreed within 0.13 meV per atom in nine of ten, but about one magnetic run in fifty ended in another state."}, "notes": ["The hull is built from a list of measured and predicted phases of these elements, in the same method. Most of those were relaxed by a learned potential and then loosely by DFT, which in a few left the potential's cell as it was.", "The formation energy leaves out zero-point energy, which matters with so much hydrogen.", "An organic compound can lie far above the hull and still keep, since its bonds change only over high barriers.", "The groups are judged by their atoms' distances, and leave out bonds to metals.", "A label such as N1 counts that element's sites, in the structure's order.", "Our list of phases has no other structure of this formula, so none was compared.", "Tb is calculated as trivalent, with its 4f electrons held in the core, so their moment and levels are left out. Its PAW file is pslibrary's, regenerated with an added f projector that was set by agreement with VASP.", "Holding 4f in the core leaves false steps in formation energy from one lanthanide to the next. In our tests against measurement, and relative to La₂O₃, the sesquioxides in plain r²SCAN are bound too weakly by 0.4 eV for each Pr, 0.25 for Nd and 0.1 for Sm, and too strongly by up to 0.1 for Tb to Er and 0.2 for Tm. Gd's and Lu's, with 4f in the valence, are 0.15 and 0.2 too weak on that scale. The steps are smaller in alloys. The energy above the hull mostly cancels these steps. A frozen 4f shell overstates the lanthanides' contraction. In our r²SCAN tests against measured cells, insulators' volumes were typically 2% too large with Pr or Nd and 1 to 2% too small with Dy to Tm, against 0.5% too large with Y, La or Lu. Tb's filled 4f level can really lie above the anions' bands, and narrow the gap greatly. Tb₂O₃'s measured optical gap is 3.8 eV (quoted by Gillen et al., arXiv:1208.0503), while in our test HSE06 gave 5.1 with Tb's 4f shell frozen.", "The gap in r²SCAN+rVV10 is usually too narrow, unless a real 4f level lies inside it."], "values": {"formation_energy_eV_per_atom": -0.807, "energy_above_hull_meV_per_atom": 143, "band_gap_eV": 3.61, "gap_is_direct": false, "least_direct_gap_eV": 3.65, "density_g_per_cm3": 2.38, "volume_Å3_per_atom": 10.1, "magnetic_order_without_4f_moments": "none", "covalent_groups_of_non_metals_per_formula_unit": {"C9H6N3O6S3": 1, "H2O": 4}, "dimensions_of_bonding": 1, "is_polar": false, "nearest_neighbours_Å": {"H–O": 0.97, "H–C": 1.09, "C–O": 1.25, "N–C": 1.33, "C–S": 1.74, "Tb–O": 2.33}, "neighbours": {"N1, N2 and N3": "2 C at 1.33 to 1.34 Å (114 to 115° apart)", "H1, H4, H8, H11, H13 and H14": "1 C at 1.09 Å", "H2": "1 O at 0.97 Å, facing 1 O at 2.37 Å (O–H···O 128°)", "H3, H6, H7, H9, H10 and H12": "1 O at 0.97 to 0.98 Å, facing 1 O at 1.81 to 1.96 Å (O–H···O 151 to 171°)", "H5": "1 O at 0.98 Å, facing 1 N at 1.90 Å (O–H···N 160°)", "Tb": "9 O at 2.33 to 2.48 Å", "C1, C6 and C8": "2 H at 1.09 Å (106 to 108° apart), 1 C at 1.50 to 1.52 Å and 1 S at 1.79 to 1.80 Å (C–C–S 115 to 119°)", "C2, C3 and C5": "2 N at 1.33 to 1.34 Å (125 to 127° apart) and 1 S at 1.74 to 1.75 Å", "C4, C7 and C9": "2 O at 1.25 to 1.28 Å (120 to 126° apart) and 1 C at 1.50 to 1.52 Å", "O1 and O5": "2 H at 0.97 to 0.98 Å (101 to 104° apart)", "O2, O3, O4, O9 and O10": "1 C at 1.25 to 1.27 Å and 1 Tb at 2.33 to 2.48 Å", "O6 and O7": "2 H at 0.97 to 0.98 Å (107 to 110° apart) and 1 Tb at 2.40 to 2.42 Å", "O8": "1 C at 1.28 Å and 2 Tb at 2.33 and 2.48 Å", "S1, S2 and S3": "2 C at 1.74 to 1.80 Å (101 to 102° apart)"}, "shortest_distances_of_other_pairs_Å": {"Tb–Tb": 3.88}, "lowest_mixture_of_other_formulas": [{"formula": "(NH4)2SO4", "space_group": "Pna2_1", "share_of_atoms": 0.516, "formation_energy_eV_per_atom": -0.92, "structure_is_from": "the Materials Project"}, {"formula": "C", "share_of_atoms": 0.2}, {"formula": "Tb(CO3)(OH)", "space_group": "P2_12_12_1", "share_of_atoms": 0.175, "formation_energy_eV_per_atom": -2.409, "structure_is_by_analogy": true}, {"formula": "(NH4)2S5", "space_group": "P2_1/c", "share_of_atoms": 0.047, "formation_energy_eV_per_atom": -0.3, "structure_is_from": "the Materials Project"}, {"formula": "H2O", "space_group": "R-3", "share_of_atoms": 0.037, "formation_energy_eV_per_atom": -1.067, "structure_is_from": "the Materials Project"}, {"formula": "S", "share_of_atoms": 0.025}], "energy_above_that_mixture_meV_per_atom": 143}, "structure": {"cell": {"a": 8.25, "b": 8.846, "c": 11.478, "alpha": 100.05, "beta": 98.95, "gamma": 95.6}, "sites": [["N", "2i", 0.1167, 0.0453, 0.3201], ["N", "2i", 0.1125, 0.8892, 0.5888], ["N", "2i", 0.1235, 0.1394, 0.7074], ["H", "2i", -0.0028, 0.4266, 0.7307], ["H", "2i", 0.005, 0.7966, 0.9741], ["H", "2i", 0.0703, 0.2498, 0.16], ["H", "2i", 0.0793, 0.5103, 0.1378], ["H", "2i", 0.2166, 0.7396, 0.4975], ["H", "2i", 0.2034, 0.0868, 0.096], ["H", "2i", 0.2187, 0.8365, 0.8728], ["H", "2i", 0.3651, 0.2099, 0.4308], ["H", "2i", 0.3325, -0.0068, 0.038], ["H", "2i", 0.3423, 0.6518, 0.5582], ["H", "2i", 0.3569, 0.3284, 0.6777], ["H", "2i", 0.3701, 0.956, 0.8586], ["H", "2i", 0.4108, 0.4064, 0.4987], ["H", "2i", 0.436, 0.7016, 0.3311], ["Tb", "2i", 0.4731, 0.3293, 0.0838], ["C", "2i", -0.0062, 0.4052, 0.8212], ["C", "2i", 0.0292, 0.9059, 0.2771], ["C", "2i", 0.0387, 0.1434, 0.3862], ["C", "2i", 0.1686, 0.435, 0.8938], ["C", "2i", 0.189, 0.0302, 0.6409], ["C", "2i", 0.334, 0.3256, 0.4236], ["C", "2i", 0.3776, 0.3585, 0.3074], ["C", "2i", 0.4524, 0.2556, 0.7], ["C", "2i", 0.485, 0.2701, 0.8341], ["O", "2i", 0.0074, 0.8296, 0.8978], ["O", "2i", 0.2132, 0.3508, 0.9674], ["O", "2i", 0.2539, 0.5509, 0.8743], ["O", "2i", 0.27, 0.3634, 0.218], ["O", "2i", 0.2902, 0.6625, 0.4782], ["O", "2i", 0.3206, 0.0877, 0.092], ["O", "2i", 0.3399, 0.8608, 0.887], ["O", "2i", 0.4624, 0.5951, 0.1036], ["O", "2i", 0.4594, 0.1592, 0.8858], ["O", "2i", 0.4697, 0.6265, 0.6994], ["S", "2i", 0.1244, 0.3344, 0.4447], ["S", "2i", 0.129, 0.7774, 0.1881], ["S", "2i", 0.3916, 0.062, 0.6176]], "relaxed_in": "r²SCAN+rVV10", "before_relaxation": {"source": "a measured one from the Crystallography Open Database", "space_group": "P-1", "cell": {"a": 8.442, "b": 8.996, "c": 11.7, "alpha": 98.85, "beta": 99.39, "gamma": 96.47}, "sites": [["N", "2i", 0.1049, 0.0419, 0.3167], ["N", "2i", 0.1198, 0.8917, 0.597], ["N", "2i", 0.132, 0.1408, 0.709], ["H", "2i", 0.0184, 0.413, 0.7353], ["H", "2i", 0.0308, 0.809, 0.9741], ["H", "2i", 0.0365, 0.2475, 0.1438], ["H", "2i", 0.0535, 0.5187, 0.1569], ["H", "2i", 0.2031, 0.6566, 0.5066], ["H", "2i", 0.2225, 0.0787, 0.0591], ["H", "2i", 0.2366, 0.8528, 0.8643], ["H", "2i", 0.3504, 0.2223, 0.4292], ["H", "2i", 0.3699, 0.0202, 0.06], ["H", "2i", 0.3716, 0.6808, 0.5372], ["H", "2i", 0.3741, 0.3171, 0.6826], ["H", "2i", 0.3756, 0.8794, 0.8173], ["H", "2i", 0.3915, 0.3952, 0.4825], ["H", "2i", 0.4444, 0.7017, 0.3199], ["Tb", "2i", 0.4719, 0.3304, 0.086], ["C", "2i", 0.0061, 0.4016, 0.8146], ["C", "2i", 0.0179, 0.9047, 0.2773], ["C", "2i", 0.0302, 0.1379, 0.3799], ["C", "2i", 0.1732, 0.431, 0.8899], ["C", "2i", 0.1965, 0.0324, 0.6467], ["C", "2i", 0.3233, 0.322, 0.4191], ["C", "2i", 0.368, 0.3545, 0.304], ["C", "2i", 0.4582, 0.2563, 0.7046], ["C", "2i", 0.4917, 0.2716, 0.8379], ["O", "2i", 0.0179, 0.8286, 0.9046], ["O", "2i", 0.216, 0.3474, 0.9634], ["O", "2i", 0.2611, 0.5463, 0.8727], ["O", "2i", 0.2645, 0.3605, 0.2155], ["O", "2i", 0.2911, 0.6644, 0.48], ["O", "2i", 0.3208, 0.0869, 0.0942], ["O", "2i", 0.3385, 0.8497, 0.8744], ["O", "2i", 0.4621, 0.595, 0.1028], ["O", "2i", 0.473, 0.1614, 0.8902], ["O", "2i", 0.4817, 0.63, 0.7009], ["S", "2i", 0.1162, 0.3266, 0.436], ["S", "2i", 0.1185, 0.7771, 0.1949], ["S", "2i", 0.3964, 0.0654, 0.6253]]}}, "measured": ["Measured at 298 K: a = 8.442 Å, b = 8.996 Å, c = 11.700 Å, α = 98.85°, β = 99.39° and γ = 96.47° (Wang et al., CrystEngComm, 2007; COD 7203005). The relaxed volume is 5.8% smaller. In the measured cell, the relaxed fractional coordinates put every atom but H within 0.17 Å of its measured place, and every H within 0.79 Å. A measured place of H is often rough, above all where it was found with X-rays, which hardly see H and put it too near the atom that it is bonded to."], "notes_on_the_results": {"notes": ["DFT reaches this structure both by itself and after a learned potential has taken the relaxation's first steps. No distortion of lower symmetry was looked for, except any that an order of spins or orbitals brings, so the crystal may be unstable against one.", "Its volume ends 6% smaller than in the measured structure from which it began. The calculation leaves out thermal and zero-point expansion.", "Through its 9 O, Tb shares an edge with 1 Tb. That count leaves out N, C and S.", "The strongest bonds, judged by their lengths, form chains and separate H₂O groups, and the shortest contact between those is H–O at 1.81 Å. Between atoms other than H it is O–O at 2.72 Å.", "The formation energy is relative to N₂ molecules, H₂ molecules, hcp Tb (taken without spin, though weak 5d moments would lower that metal by about 20 meV per atom in r²SCAN with 4f frozen), graphite, O₂ molecules and orthorhombic S₈.", "No moments survive from a start with parallel spins.", "The band gap is indirect, from the zone-boundary point k = (0.5, −0.5, 0) to the zone-boundary point k = (0, 0.5, 0). The least direct gap lies at the zone-boundary point k = (0, 0.5, −0.5). Here k is in the reciprocal axes of the conventional cell."]}, "run_times": {"relaxation_and_ground_state": ["The learned potential PET-OMat, first guess at the structure, which DFT may not use (80 atoms): 68 s on 4 vCPUs (AMD EPYC).", "Our DFT code, r²SCAN+rVV10 single point, 2 runs (80 atoms, 12 k-points, spin-polarised): 19 to 21 s each on 16 vCPUs (AMD EPYC).", "Our DFT code, r²SCAN+rVV10 relaxation, 5 runs (80 atoms): from 11 s (12 k-points, 3 steps) to 51 s (12 k-points, 16 steps) on 16 vCPUs (AMD EPYC), summing to 2.5 min.", "Our DFT code, r²SCAN+rVV10 single point with band energies, 2 runs (80 atoms, 12 k-points): 31 s (bands at 67 k-points) and 55 s (bands at 95 k-points) on 16 vCPUs (AMD EPYC).", "Together these used 78 vCPU-minutes."]}}